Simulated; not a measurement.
{"subject": "A step of wet etching: the Ge–Si bond of GeH(OH)₂–SiH₃, attacked in water by H₂SO₅, as an oxidant, with 3 further water molecules", "context": "The cluster is a free molecule that stands for one site of SiGe, with no lattice to hold it. The etchant is met in sulfuric acid with H₂O₂. Clusters and etchants are crossed systematically, so this needn't be a workable etch, and one step's rate isn't a film's etch rate.", "cluster_smiles": "[OH][GeH:1]([OH])[SiH3:2]", "etchant_smiles": "[OH:3][O:4]S(O)(=O)=O", "numbered_atoms": "1 is the centre, 2 leaves it, and 3 or an atom like it attacks, and parts from 4. Protons on N, O, S and halogens are free to move, so the names are of the starting forms.", "total_charge": 0, "method": {"search": "A learned potential (OrbMol-v2), with a correction for the solvent that we fitted to DFT, searched at random for the complexes, intermediates and saddles, with protons passing directly or by way of the other molecules. It kept only paths on which the named etchant breaks the named bond, though a water may bind the centre too, and which leave the cluster's other bonds whole. So an attack by another of the molecules, on another bond or on a capping group may be faster. Most of that search ran on a quicker network that we taught to copy the potential, which then refined the lowest. A further search sought only a 1,2-shift, in which the oxidant's O binds one end of the bond, and the other end moves on to it as the oxidant splits. All structures are closed shells, so no path by way of radicals, or of the solid's own electrons and holes, was searched.", "structures_and_vibrations": "B3LYP-D4 in PySCF, in a C-PCM continuum of water with SMD's radii (but at least 2 Å for metals), then converged the lowest candidates, followed each saddle downhill to both its ends by relaxations in short steps, and gave the vibrations, by differences of its forces. Its basis is def2-SVP on H to F, and def2-TZVP on heavier atoms without the main groups' f functions, with diffuse functions on N, chalcogens and halogens. Every structure, vibration and energy here is from DFT or beyond. ", "energies": "Final energies are single points by PySCF, in the def2-TZVPD basis with density fitting, in SMD's continuum of water at 25 °C, with SMD18's radii for Br and I and at least 2 Å for each metal. Elements past Kr have def2's scalar-relativistic core potentials, and there is no other relativity, no spin–orbit coupling and no counterpoise correction. The second continuum is C-PCM, with 1.2 times the van der Waals radii (1.32 Å for H, and at least 2.4 Å for metals) and no surface tensions. The values in a vacuum are on the same structures. There most ions with two or more negative charges don't bind their last electrons, which only the basis holds in. CCSD(T) is a composite estimate of its basis limit in a vacuum, with ωB97M-V's solvation energy added: Hartree–Fock in quadruple zeta, MP2's correlation extrapolated from triple and quadruple zeta (both by PySCF), and Psi4's DLPNO-CCSD(T) less its local MP2 in triple zeta, with its normal cut-offs, but for a tight one on pairs and looser ones on triples. The bases are jun-cc-pV(n+d)Z for H, B to F and Al to Cl, cc-pwCVnZ for the d block, and aug-cc-pwCVnZ less its highest diffuse shell for the heavier p block, with core potentials from Cu on. The d block's outer cores and the heavier p block's d shells are correlated, and other cores are frozen. On 14 small reactions of ours, the local approximation was 0.014 eV (0.6% of their mean size) from canonical CCSD(T) on average, and at most 0.04 eV (3%), and bound every complex a little too weakly.", "charges_and_bond_orders": "Charges, Wiberg's bond orders (both in intrinsic atomic orbitals) and frontier levels are ωB97M-V's in SMD. Atoms are numbered by their lines in that point's own structure, and angles are in degrees.", "free_energies": "A free energy adds to each method's energy the zero-point and thermal terms of a rigid rotor and harmonic oscillator, with Grimme's free-rotor entropy for soft modes, at 1 mol/L. Each state is the lowest arrangement that was found for it, with no symmetry number or entropy of conformers, so values are for one bond. Changes of conformer and of hydrogen bonds, the moves of protons away from an intermediate's centre or within the reactants' and products' complexes, and a metal's uptake of water are all taken to be fast.", "barriers_and_rates": "The barrier is the largest rise in free energy along the path, from the separate reactants, their complex, or any intermediate that is reached before that rise's top. B3LYP-D4, with estimated thermal terms, judges which minima off the path are so reached. But where such a minimum seemed deep enough to raise the barrier, and its way in lay within about 30 kJ/mol of that top, ωB97M-V at 25 °C settles it for all methods. Every method's barrier is along the path that is lowest by ωB97M-V, which needn't be its own lowest. Rates are Eyring's, with no tunnelling or recrossing. The continuum is that of pure water at 25 °C at every temperature, which is a rough stand-in for a hot or concentrated bath, and its own entropy is counted in the energy. Bringing molecules together costs a gas's entropy here, so a barrier from the separate reactants probably grows too fast with temperature, by roughly 15 kJ/mol in 100 K, and these rates give no reliable activation energy."}, "known_errors": "These calculations missed their check against measurements, in every method. On 31 measured rates of molecules in water, ωB97M-V's barriers are 13 kJ/mol (17%) off on average, which is over a hundredfold in rate. It orders 49 of 53 clearly different pairs of molecules' rates rightly, but its differences are about as far off as the measured ones are large. Against 19 etch rates of Si, Ge and their compounds, each taken as one site's barrier, it's 27 kJ/mol (30%) off, and orders only 16 of 21 clear pairs rightly, so it doesn't predict selectivities. Its 22 activation energies are 30 kJ/mol (51%) too low on average. No molecule tested an oxidation, fluoride's attack on Si, or any bond of Si or Ge but Si–O, and nothing tested HfO₂, ZrO₂, a low-k film or any III–V compound but AlN. For bonds of Ge, ωB97M-V rightly makes SiGe slower than Si in TMAH, but with a barrier 40 kJ/mol (46%) too high. That of Ge in H₂O₂ is 57 (83%) too high, which wrongly makes it slower than Si there, though it really etches far faster. In our oxidations by peroxides, ωB97M-V is on average 14 kJ/mol (about 12% of the barrier) above CCSD(T) at 100 highest saddles whose O–O is over 1.7 Å, by up to 49, but on average level with it at 292 shorter ones. So a barrier with a long O–O is probably too high, and its choice between two mechanisms with unlike O–O lengths is unreliable. The products' complex is the lowest oxidised form that was found, which may lie further steps beyond the last saddle. In our own tests, three new searches in place of the one, with an earlier and less thorough way of following them up, moved 102 barriers by 4 kJ/mol (6%) on average, 13 of them by over 10, and by at most 26. Converging and vibrating the structures again in a triple-zeta basis on every atom moved 21 smaller cases' barriers by 1.2 kJ/mol (1.4%) on average, and by at most 4. The forces leave out the grid's response. Adding it, on a finer grid, moved 34 structures' free energies by 0.3 kJ/mol on average (0.4% of a typical barrier), and by at most 3.", "separate_reactants": {"about": "The zero of every level is the cluster alone at 1 mol/L, and the etchant together with its waters at 1 mol/L, each in the continuum. That leaves out the coming together of HSO₅⁻ and H₃O⁺ from a dilute bath, whose free energy is +20 kJ/mol by ωB97M-V at 1 mol/L, from three waters round each.", "cluster": {"centre": "Ge2", "centre's_charge": 1.02, "centre's_neighbours": [{"atoms": "Ge2–Si4", "group": "SiH₃, which leaves", "length_ang": 2.389, "bond_order": 0.96, "charge": 0.44}, {"atoms": "Ge2–O1", "group": "OH", "length_ang": 1.821, "bond_order": 0.75, "charge": -0.89, "hydrogen_bonds_accepted": 0, "angle_from_the_leaving_atom": 106}, {"atoms": "Ge2–O3", "group": "OH", "length_ang": 1.821, "bond_order": 0.75, "charge": -0.89, "hydrogen_bonds_accepted": 0, "angle_from_the_leaving_atom": 106}, {"atoms": "Ge2–H6", "group": "H", "length_ang": 1.54, "bond_order": 0.91, "charge": -0.11, "angle_from_the_leaving_atom": 122}], "highest_filled_eV": -10.414, "lowest_empty_eV": 0.973}, "etchant_with_its_waters": {"molecules": "HSO₅⁻ + H₃O⁺ + 2 H₂O", "highest_filled_eV": -10.793}}, "mechanism": "oxidation in several steps", "lowest_path_found": [{"point": "the reactants' complex", "molecules": "HSO₅⁻ + GeSiH₆O₂ + H₃O⁺ + 2 H₂O", "free_energy_at_25_C_kJ_per_mol": {"ωB97M-V": 3.3, "PBE0-D3(BJ)": -4.0, "r²SCAN-D4": -3.6, "LC-ωPBE-D3(BJ)": 1.8, "ωB97M-V in C-PCM": 4.4}, "energy_without_thermal_terms_by_ωB97M-V_kJ_per_mol": -54.7, "centre": "Ge2", "centre's_charge": 1.01, "centre's_neighbours": [{"atoms": "Ge2–Si4", "group": "SiH₃, which leaves", "length_ang": 2.394, "bond_order": 0.95, "charge": 0.44}, {"atoms": "Ge2–O1", "group": "OH", "length_ang": 1.819, "bond_order": 0.75, "charge": -0.82, "hydrogen_bonds_accepted": 1, "angle_from_the_leaving_atom": 107}, {"atoms": "Ge2–O3", "group": "OH", "length_ang": 1.846, "bond_order": 0.67, "charge": -0.81, "hydrogen_bonds_accepted": 2, "angle_from_the_leaving_atom": 109}, {"atoms": "Ge2–H15", "group": "H", "length_ang": 1.536, "bond_order": 0.92, "charge": -0.08, "angle_from_the_leaving_atom": 123}]}, {"point": "saddle 1", "what": "Between the two ends of its descents, Si4–O5 forms, H14 moves from O12 to O1 and H25 moves from O5 to O12.", "unstable_mode_per_cm": "614i", "that_mode_mostly_changes": ["O1–H14", "O12–H14"], "free_energy_at_25_C_kJ_per_mol": {"ωB97M-V": 73.6, "PBE0-D3(BJ)": 65.8, "r²SCAN-D4": 59.0, "LC-ωPBE-D3(BJ)": 75.5, "ωB97M-V in C-PCM": 78.4}, "energy_without_thermal_terms_by_ωB97M-V_kJ_per_mol": 21.5, "centre": "Ge2", "centre's_charge": 0.94, "centre's_neighbours": [{"atoms": "Ge2–Si4", "group": "SiH₃(O), which leaves", "length_ang": 2.439, "bond_order": 0.86, "charge": 0.59}, {"atoms": "Ge2–O1", "group": "OH", "length_ang": 1.894, "bond_order": 0.62, "charge": -0.75, "hydrogen_bonds_accepted": 1, "angle_from_the_leaving_atom": 109}, {"atoms": "Ge2–O3", "group": "OH", "length_ang": 1.843, "bond_order": 0.71, "charge": -0.81, "hydrogen_bonds_accepted": 1, "angle_from_the_leaving_atom": 113}, {"atoms": "Ge2–H15", "group": "H", "length_ang": 1.541, "bond_order": 0.93, "charge": -0.08, "angle_from_the_leaving_atom": 124}], "other_changing_bonds": [{"atoms": "O1–H14", "length_ang": 1.259, "bond_order": 0.37}, {"atoms": "Si4–O5", "length_ang": 2.03, "bond_order": 0.28}, {"atoms": "O5–H25", "length_ang": 1.493, "bond_order": 0.21}, {"atoms": "O12–H14", "length_ang": 1.164, "bond_order": 0.46}, {"atoms": "O12–H25", "length_ang": 1.047, "bond_order": 0.62}]}, {"point": "intermediate 1", "what": "an intermediate with the bond whole", "molecules": "GeSiH₇SO₇⁻ + H₃O⁺ + 2 H₂O", "free_energy_at_25_C_kJ_per_mol": {"ωB97M-V": 72.0, "PBE0-D3(BJ)": 68.0, "r²SCAN-D4": 59.9, "LC-ωPBE-D3(BJ)": 84.6, "ωB97M-V in C-PCM": 75.1}, "energy_without_thermal_terms_by_ωB97M-V_kJ_per_mol": 4.4, "centre": "Ge2", "centre's_charge": 0.88, "centre's_neighbours": [{"atoms": "Ge2–Si4", "group": "SiH₃(O), which leaves", "length_ang": 2.479, "bond_order": 0.76, "charge": 0.67}, {"atoms": "Ge2–O1", "group": "OH₂", "length_ang": 1.981, "bond_order": 0.5, "charge": -0.68, "hydrogen_bonds_accepted": 0, "angle_from_the_leaving_atom": 120}, {"atoms": "Ge2–O3", "group": "OH", "length_ang": 1.843, "bond_order": 0.74, "charge": -0.79, "hydrogen_bonds_accepted": 1, "angle_from_the_leaving_atom": 106}, {"atoms": "Ge2–H15", "group": "H", "length_ang": 1.547, "bond_order": 0.93, "charge": -0.08, "angle_from_the_leaving_atom": 127}]}, {"point": "saddle 2", "what": "Between the two ends of its descents, Ge2–Si4 breaks and H23 moves from O12 to O3.", "unstable_mode_per_cm": "59i", "that_mode_mostly_changes": ["O3–H23", "O12–H23"], "free_energy_at_25_C_kJ_per_mol": {"ωB97M-V": 77.5, "PBE0-D3(BJ)": 73.5, "r²SCAN-D4": 66.2, "LC-ωPBE-D3(BJ)": 86.6, "ωB97M-V in C-PCM": 79.0}, "energy_without_thermal_terms_by_ωB97M-V_kJ_per_mol": 21.5, "centre": "Ge2", "centre's_charge": 0.87, "centre's_neighbours": [{"atoms": "Ge2–Si4", "group": "SiH₃(O), which leaves", "length_ang": 2.478, "bond_order": 0.78, "charge": 0.69}, {"atoms": "Ge2–O1", "group": "OH₂", "length_ang": 1.944, "bond_order": 0.53, "charge": -0.69, "hydrogen_bonds_accepted": 0, "angle_from_the_leaving_atom": 129}, {"atoms": "Ge2–O3", "group": "OH", "length_ang": 1.87, "bond_order": 0.68, "charge": -0.75, "hydrogen_bonds_accepted": 1, "angle_from_the_leaving_atom": 106}, {"atoms": "Ge2–H15", "group": "H", "length_ang": 1.549, "bond_order": 0.93, "charge": -0.1, "angle_from_the_leaving_atom": 121}], "other_changing_bonds": [{"atoms": "O3–H23", "length_ang": 1.303, "bond_order": 0.33}, {"atoms": "O12–H23", "length_ang": 1.125, "bond_order": 0.5}]}, {"point": "intermediate 2", "what": "an intermediate with the bond broken and nothing in its place", "molecules": "SiH₃SO₅⁻ + GeH₅O₂⁺ + 3 H₂O", "free_energy_at_25_C_kJ_per_mol": {"ωB97M-V": 0.8, "PBE0-D3(BJ)": 19.4, "r²SCAN-D4": 15.5, "LC-ωPBE-D3(BJ)": 34.0, "ωB97M-V in C-PCM": -13.7}, "energy_without_thermal_terms_by_ωB97M-V_kJ_per_mol": -56.6, "centre": "Ge2", "centre's_charge": 0.54, "centre's_neighbours": [{"atoms": "Ge2–Si4", "group": "SiH₃(O), which leaves", "length_ang": 4.248, "bond_order": 0, "charge": 1.0}, {"atoms": "Ge2–O1", "group": "OH₂", "length_ang": 2.036, "bond_order": 0.52, "charge": -0.67, "hydrogen_bonds_accepted": 0, "angle_from_the_leaving_atom": 94}, {"atoms": "Ge2–O3", "group": "OH₂", "length_ang": 2.045, "bond_order": 0.51, "charge": -0.67, "hydrogen_bonds_accepted": 0, "angle_from_the_leaving_atom": 67}, {"atoms": "Ge2–H15", "group": "H", "length_ang": 1.599, "bond_order": 0.96, "charge": -0.14, "angle_from_the_leaving_atom": 155}]}, {"point": "saddle 3", "what": "Between the two ends of its descents, Ge2–O5 forms, O5–O6 breaks, H14 moves from O1 to O13, H23 moves from O13 to O9 and H24 moves from O3 to O12.", "unstable_mode_per_cm": "398i", "that_mode_mostly_changes": ["O5–O6", "Ge2–O5"], "free_energy_at_25_C_kJ_per_mol": {"ωB97M-V": 48.0, "PBE0-D3(BJ)": 51.4, "r²SCAN-D4": 27.1, "LC-ωPBE-D3(BJ)": 86.8, "ωB97M-V in C-PCM": 38.4}, "energy_without_thermal_terms_by_ωB97M-V_kJ_per_mol": -10.2, "centre": "Ge2", "centre's_charge": 0.68, "centre's_neighbours": [{"atoms": "Ge2–Si4", "group": "SiH₃(O), which leaves", "length_ang": 3.146, "bond_order": 0.14, "charge": 0.93}, {"atoms": "Ge2–O1", "group": "OH₂", "length_ang": 2.006, "bond_order": 0.51, "charge": -0.69, "hydrogen_bonds_accepted": 0, "angle_from_the_leaving_atom": 109}, {"atoms": "Ge2–O3", "group": "OH₂", "length_ang": 1.987, "bond_order": 0.54, "charge": -0.66, "hydrogen_bonds_accepted": 0, "angle_from_the_leaving_atom": 105}, {"atoms": "Ge2–O5", "group": "O(O)(Si)", "length_ang": 2.513, "bond_order": 0.18, "charge": -0.53, "hydrogen_bonds_accepted": 0, "angle_from_the_leaving_atom": 33}, {"atoms": "Ge2–H15", "group": "H", "length_ang": 1.589, "bond_order": 0.9, "charge": -0.13, "angle_from_the_leaving_atom": 152}], "other_changing_bonds": [{"atoms": "O3–H24", "length_ang": 1.036, "bond_order": 0.63}, {"atoms": "O5–O6", "length_ang": 1.591, "bond_order": 0.83}, {"atoms": "O12–H24", "length_ang": 1.514, "bond_order": 0.2}]}, {"point": "the products' complex", "molecules": "GeSiH₆O₃ + HSO₄⁻ + H₃O⁺ + 2 H₂O", "free_energy_at_25_C_kJ_per_mol": {"ωB97M-V": -452.3, "PBE0-D3(BJ)": -441.2, "r²SCAN-D4": -443.0, "LC-ωPBE-D3(BJ)": -453.9, "ωB97M-V in C-PCM": -453.4}, "energy_without_thermal_terms_by_ωB97M-V_kJ_per_mol": -513.4, "centre": "Ge2", "centre's_charge": 1.5, "centre's_neighbours": [{"atoms": "Ge2–Si4", "group": "SiH₃(O), which leaves", "length_ang": 3.191, "bond_order": 0, "charge": 1.02}, {"atoms": "Ge2–O1", "group": "OH", "length_ang": 1.786, "bond_order": 0.75, "charge": -0.83, "hydrogen_bonds_accepted": 1}, {"atoms": "Ge2–O3", "group": "OH", "length_ang": 1.768, "bond_order": 0.83, "charge": -0.88, "hydrogen_bonds_accepted": 0}, {"atoms": "Ge2–O5", "group": "O(Si)", "length_ang": 1.813, "bond_order": 0.66, "charge": -0.96, "hydrogen_bonds_accepted": 1}, {"atoms": "Ge2–H15", "group": "H", "length_ang": 1.52, "bond_order": 0.89, "charge": -0.07}]}], "barrier": {"at_25_C_kJ_per_mol": {"ωB97M-V": 77.5, "PBE0-D3(BJ)": 77.5, "r²SCAN-D4": 69.8, "LC-ωPBE-D3(BJ)": 86.8, "ωB97M-V in C-PCM": 79.0}, "range_over_the_methods_kJ_per_mol": 17.0, "that_range_as_percent_of_ωB97M-V's_barrier": 22, "by_ωB97M-V_it_runs": "from the separate reactants to saddle 2", "its_parts_by_ωB97M-V_kJ_per_mol": {"energy_in_a_vacuum": -13.3, "the_continuum": 34.9, "zero_point_energy": -0.5, "thermal_enthalpy": -2.3, "minus_T_times_entropy": 58.7}, "the_same_rise_by_the_structures'_B3LYP-D4_kJ_per_mol": 67.3}, "rates": [{"celsius": 25, "barrier_by_ωB97M-V_kJ_per_mol": 77.5, "log10_of_the_rate_per_second_with_1_mol_per_L_of_etchant_with_its_parts_together": {"ωB97M-V": -0.8, "PBE0-D3(BJ)": -0.8, "r²SCAN-D4": 0.6, "LC-ωPBE-D3(BJ)": -2.4, "ωB97M-V in C-PCM": -1.0}}, {"celsius": 80, "barrier_by_ωB97M-V_kJ_per_mol": 88.6, "log10_of_the_rate_per_second_with_1_mol_per_L_of_etchant_with_its_parts_together": {"ωB97M-V": -0.2, "PBE0-D3(BJ)": 0.4, "r²SCAN-D4": 1.4, "LC-ωPBE-D3(BJ)": -1.6, "ωB97M-V in C-PCM": -0.5}}, {"celsius": 130, "barrier_by_ωB97M-V_kJ_per_mol": 98.7, "log10_of_the_rate_per_second_with_1_mol_per_L_of_etchant_with_its_parts_together": {"ωB97M-V": 0.1, "PBE0-D3(BJ)": 0.7, "r²SCAN-D4": 1.6, "LC-ωPBE-D3(BJ)": -1.1, "ωB97M-V in C-PCM": -0.1}}], "another_path": {"mechanism": "oxidation in several steps", "points": ["the reactants' complex", "saddle 1", "intermediate 1", {"point": "saddle 4", "what": "Between the two ends of its descents, Ge2–O5 forms, Ge2–Si4 breaks, O5–O6 breaks and H16 moves from O3 to O10.", "unstable_mode_per_cm": "149i", "that_mode_mostly_changes": ["Ge2–Si4", "Si4–O5"], "free_energy_at_25_C_kJ_per_mol": {"ωB97M-V": 80.7, "PBE0-D3(BJ)": 76.8, "r²SCAN-D4": 67.9, "LC-ωPBE-D3(BJ)": 92.5, "ωB97M-V in C-PCM": 80.2}, "energy_without_thermal_terms_by_ωB97M-V_kJ_per_mol": 25.2, "centre": "Ge2", "centre's_charge": 0.86, "centre's_neighbours": [{"atoms": "Ge2–Si4", "group": "SiH₃(O), which leaves", "length_ang": 2.542, "bond_order": 0.71, "charge": 0.69}, {"atoms": "Ge2–O1", "group": "OH", "length_ang": 1.843, "bond_order": 0.73, "charge": -0.79, "hydrogen_bonds_accepted": 1, "angle_from_the_leaving_atom": 119}, {"atoms": "Ge2–O3", "group": "OH₂", "length_ang": 1.983, "bond_order": 0.5, "charge": -0.68, "hydrogen_bonds_accepted": 0, "angle_from_the_leaving_atom": 112}, {"atoms": "Ge2–O5", "group": "O(O)(Si)", "length_ang": 2.705, "bond_order": 0.1, "charge": -0.54, "hydrogen_bonds_accepted": 1, "angle_from_the_leaving_atom": 41}, {"atoms": "Ge2–H15", "group": "H", "length_ang": 1.553, "bond_order": 0.93, "charge": -0.1, "angle_from_the_leaving_atom": 124}], "other_changing_bonds": [{"atoms": "Si4–O5", "length_ang": 1.863, "bond_order": 0.41}, {"atoms": "O5–O6", "length_ang": 1.468, "bond_order": 0.93}]}, "the products' complex"], "barrier_at_25_C_kJ_per_mol": {"ωB97M-V": 80.7, "PBE0-D3(BJ)": 80.8, "r²SCAN-D4": 71.5, "LC-ωPBE-D3(BJ)": 92.5, "ωB97M-V in C-PCM": 80.2}}, "other_minima": [{"point": "intermediate 3", "what": "an adduct", "molecules": "HSO₅⁻ + GeSiH₉O₃⁺ + 2 H₂O", "free_energy_at_25_C_kJ_per_mol": {"ωB97M-V": 11.2, "PBE0-D3(BJ)": 12.9, "r²SCAN-D4": 11.5, "LC-ωPBE-D3(BJ)": 15.0, "ωB97M-V in C-PCM": 5.3}, "energy_without_thermal_terms_by_ωB97M-V_kJ_per_mol": -53.0, "centre": "Ge2", "centre's_charge": 0.98, "centre's_neighbours": [{"atoms": "Ge2–Si4", "group": "SiH₃, which leaves", "length_ang": 2.396, "bond_order": 0.94, "charge": 0.45}, {"atoms": "Ge2–O1", "group": "OH₂", "length_ang": 2.204, "bond_order": 0.31, "charge": -0.7, "hydrogen_bonds_accepted": 0, "angle_from_the_leaving_atom": 91}, {"atoms": "Ge2–O3", "group": "OH", "length_ang": 1.817, "bond_order": 0.74, "charge": -0.84, "hydrogen_bonds_accepted": 1, "angle_from_the_leaving_atom": 118}, {"atoms": "Ge2–O13", "group": "OH₂", "length_ang": 2.067, "bond_order": 0.4, "charge": -0.7, "hydrogen_bonds_accepted": 0, "angle_from_the_leaving_atom": 92}, {"atoms": "Ge2–H15", "group": "H", "length_ang": 1.526, "bond_order": 0.92, "charge": -0.08, "angle_from_the_leaving_atom": 129}]}], "net_reaction": {"about": "That bond's reaction with the neutral reagent, between separate molecules in the continuum with no explicit water, each at 1 mol/L but for water, which is pure. The path's own products may differ from these, as by taking up water. Against eight measured equilibria, ωB97M-V's net reactions are 28 kJ/mol (109%) too favourable for the four in which HF replaces a borate's OH, and 6 (47%) off on average for the rest.", "smiles": "O=S(=O)(O)OO + [OH][GeH]([OH])[SiH3] >> O=S(=O)(O)O + [OH][GeH]([OH])[O][SiH3]", "free_energy_at_25_C_kJ_per_mol": {"ωB97M-V": -476.8, "PBE0-D3(BJ)": -456.7, "r²SCAN-D4": -462.4, "LC-ωPBE-D3(BJ)": -474.7, "CCSD(T)": -483.8, "ωB97M-V in C-PCM": -475.2}, "energy_without_thermal_terms_by_ωB97M-V_kJ_per_mol": -481.4}, "other_saddles_or_held_points": {"about": "These are the structures' own B3LYP-D4 energies, with no thermal terms, above the reactants' complex. None is on the paths above.", "list": [{"between": ["intermediate 2", "an intermediate with the bond broken and a new group on the centre"], "is_a_saddle": true, "energy_kJ_per_mol": 21.9, "changing_bonds_ang": ["Ge–O 3.15"]}, {"between": ["the reactants' complex", "intermediate 3"], "is_a_saddle": true, "energy_kJ_per_mol": 50.3, "changing_bonds_ang": ["Ge–O 2.74", "O–H 1.20", "O–H 1.22"]}, {"between": ["the reactants' complex", "the products' complex"], "is_a_saddle": true, "energy_kJ_per_mol": 79.5, "changing_bonds_ang": ["Ge–Si 2.58", "Ge–O 2.69", "Si–O 1.86", "O–O 1.47", "O–H 1.56", "O–H 1.02"]}, {"between": ["intermediate 2", "an intermediate with the bond whole"], "is_a_saddle": true, "energy_kJ_per_mol": 84.8, "changing_bonds_ang": ["Ge–Si 2.55"]}, {"between": ["the reactants' complex", "an adduct"], "is_a_saddle": true, "energy_kJ_per_mol": 85.7, "changing_bonds_ang": ["O–H 1.20", "Ge–O 2.57", "Si–O 2.03", "O–H 1.23"]}, {"between": ["intermediate 3", "an adduct"], "is_a_saddle": true, "energy_kJ_per_mol": 87.4, "changing_bonds_ang": ["O–H 1.25", "Si–O 2.05", "O–H 1.52", "O–H 1.17", "O–H 1.03"]}, {"between": ["the reactants' complex", "intermediate 2"], "is_a_saddle": true, "energy_kJ_per_mol": 88.0, "changing_bonds_ang": ["Ge–Si 2.46", "O–H 1.21", "Si–O 1.96", "O–H 1.59", "O–H 1.21", "O–H 1.02"]}, {"between": ["an intermediate with the bond broken and a new group on the centre", "an adduct"], "is_a_saddle": true, "energy_kJ_per_mol": 88.8, "changing_bonds_ang": ["Ge–Si 2.60", "Ge–O 2.33"]}, {"between": ["the products' complex", "an adduct"], "is_a_saddle": true, "energy_kJ_per_mol": 92.0, "changing_bonds_ang": ["O–H 1.05", "Ge–Si 2.49", "O–H 1.02", "Si–O 2.16", "O–O 1.62", "O–H 1.56", "O–H 1.46"]}, {"between": ["the products' complex", "an adduct"], "is_a_saddle": true, "energy_kJ_per_mol": 96.5, "changing_bonds_ang": ["Ge–Si 2.52", "Ge–O 3.16", "Si–O 2.35", "O–O 1.75"]}]}, "starts_in_the_search": 13941, "series": ["Ge–SiH₃, with H or OH on the centre, in which what changes is the number of OH groups on the centre", "GeH(OH)₂–SiH₃ with each etchant"], "structures_ang": {"the separate cluster": ["O 0.679 1.794 0.522", "Ge 0.283 0.341 -0.503", "O 1.785 -0.688 -0.559", "Si -1.330 -0.910 0.736", "H 1.128 2.487 0.011", "H -0.002 0.835 -1.933", "H 2.411 -0.379 -1.233", "H -2.564 -0.099 0.873", "H -1.626 -2.170 0.012", "H -0.765 -1.211 2.075"], "the reactants' complex": ["O 0.037 0.842 1.365", "Ge 1.820 0.717 1.027", "O 1.777 -0.044 -0.654", "Si 2.704 -0.872 2.583", "O -0.440 0.274 -2.094", "O -0.484 1.624 -2.587", "S -1.569 2.529 -1.708", "O -2.819 1.784 -1.735", "O -1.004 2.662 -0.372", "O -1.555 3.742 -2.494", "O -3.317 -0.621 -0.445", "O 0.503 -2.490 -0.513", "O -1.275 -1.317 0.933", "H -0.391 1.511 0.777", "H 2.392 2.132 0.857", "H 1.112 -1.722 -0.626", "H 1.813 -2.056 2.569", "H 4.069 -1.240 2.138", "H 2.743 -0.260 3.933", "H 0.415 0.252 -1.573", "H -3.122 0.221 -0.918", "H -3.524 -1.264 -1.142", "H 2.590 0.107 -1.165", "H 1.009 -3.154 -0.019", "H -0.618 -1.852 0.357", "H -0.780 -0.444 1.154", "H -2.088 -1.062 0.353"], "saddle 1": ["O 1.529 1.970 0.102", "Ge 1.737 0.630 1.424", "O 0.075 0.603 2.219", "Si 2.295 -1.481 0.337", "O 0.488 -1.088 -0.502", "O -0.051 -2.236 -1.210", "S -1.464 -2.698 -0.504", "O -1.166 -3.060 0.866", "O -2.349 -1.529 -0.601", "O -1.840 -3.787 -1.382", "O -2.115 0.575 0.911", "O 0.321 1.071 -1.780", "O -1.992 2.421 -0.861", "H 0.911 1.610 -0.934", "H 2.645 1.326 2.457", "H 0.000 1.237 2.952", "H 1.693 -2.749 0.813", "H 2.876 -1.430 -1.030", "H 3.607 -1.547 1.121", "H -1.220 0.576 1.424", "H 1.222 2.831 0.437", "H -2.094 1.342 0.226", "H -2.176 -0.278 0.372", "H -2.794 2.461 -1.406", "H 0.325 0.096 -1.398", "H -1.296 2.056 -1.444", "H 0.833 1.080 -2.607"], "intermediate 1": ["O 0.848 1.985 -0.341", "Ge 1.947 0.665 0.645", "O 1.104 0.801 2.278", "Si 1.850 -1.739 0.046", "O 0.379 -1.057 -0.874", "O -0.540 -2.099 -1.352", "S -2.020 -1.811 -0.715", "O -2.764 -2.922 -1.266", "O -1.863 -1.852 0.741", "O -2.426 -0.496 -1.197", "O -1.366 0.281 2.211", "O 0.649 0.953 -2.715", "O -1.757 1.792 0.159", "H 0.838 1.731 -1.328", "H 3.221 1.529 0.798", "H 1.304 1.616 2.768", "H 1.010 -2.805 0.660", "H 2.610 -2.141 -1.167", "H 3.013 -1.826 1.051", "H -1.644 0.992 1.542", "H -0.126 1.977 -0.086", "H -1.504 -0.582 1.708", "H -0.343 0.441 2.312", "H -2.068 1.063 -0.432", "H 0.553 0.084 -2.254", "H -2.367 2.537 0.045", "H 1.461 0.882 -3.240"], "saddle 2": ["O -1.010 1.106 1.323", "Ge 0.643 1.757 0.535", "O 1.779 0.662 1.537", "Si 1.423 1.567 -1.809", "O 0.793 -0.143 -1.962", "O -0.634 -0.230 -1.648", "S -1.049 -1.783 -1.391", "O -0.273 -2.237 -0.226", "O -0.741 -2.526 -2.591", "O -2.462 -1.613 -1.097", "O -3.173 0.919 -0.078", "O 2.087 -1.615 0.755", "O -0.991 -1.278 2.286", "H -0.960 0.173 1.747", "H 0.709 3.103 1.299", "H 1.738 0.758 2.504", "H 2.645 0.895 -2.366", "H 0.449 2.200 -2.739", "H 2.163 2.849 -1.376", "H -3.247 1.551 -0.811", "H -1.843 1.103 0.731", "H -3.041 0.045 -0.505", "H 1.960 -0.566 1.140", "H -0.258 -1.441 2.901", "H 2.809 -1.622 0.102", "H -0.757 -1.769 1.469", "H 1.244 -1.864 0.271"], "intermediate 2": ["O 1.189 0.202 -1.597", "Ge -0.494 -0.092 -2.704", "O -1.498 -0.897 -1.114", "Si -2.798 2.756 -0.553", "O -2.148 1.443 0.336", "O -1.523 2.012 1.519", "S 0.096 1.591 1.581", "O 0.474 2.358 2.743", "O 0.667 2.040 0.319", "O 0.108 0.148 1.738", "O 2.510 -1.297 2.139", "O -0.313 -2.962 -0.123", "O 2.196 -1.934 -0.450", "H 1.060 0.890 -0.894", "H 0.033 -1.559 -3.062", "H -1.718 -0.229 -0.430", "H -3.461 2.045 -1.663", "H -3.750 3.480 0.313", "H -1.704 3.637 -1.006", "H 2.467 -1.726 0.485", "H -1.060 -1.700 -0.661", "H 1.696 -0.752 2.143", "H 3.225 -0.684 2.372", "H 0.638 -2.713 -0.225", "H -0.449 -3.069 0.832", "H 2.948 -2.381 -0.870", "H 1.606 -0.609 -1.167"], "saddle 3": ["O 0.348 -2.002 -0.619", "Ge -0.787 -0.995 -1.931", "O -2.432 -1.089 -0.819", "Si 0.068 2.032 -1.891", "O -0.288 1.028 -0.527", "O -0.183 1.949 0.766", "S 1.263 1.731 1.496", "O 1.208 0.459 2.204", "O 2.256 1.733 0.427", "O 1.292 2.890 2.366", "O -0.364 -1.726 1.901", "O -2.405 0.053 1.457", "O 2.689 -0.835 -0.606", "H 1.268 -1.573 -0.598", "H -1.217 -2.321 -2.694", "H -2.815 -1.971 -0.675", "H -1.115 2.149 -2.771", "H 1.239 1.541 -2.645", "H 0.369 3.364 -1.326", "H -1.847 0.847 1.360", "H 0.021 -1.977 0.336", "H -0.192 -2.435 2.540", "H 2.579 0.088 -0.285", "H -2.450 -0.579 0.083", "H 0.269 -0.999 2.111", "H 3.020 -0.750 -1.513", "H -1.796 -0.613 1.852"], "the products' complex": ["O 1.554 0.504 -0.351", "Ge 1.070 -0.580 -1.686", "O 1.812 -2.137 -1.299", "Si -1.973 -0.913 -2.587", "O -0.726 -0.735 -1.494", "O 0.319 -0.920 2.751", "S 1.624 -1.543 2.456", "O 2.547 -0.391 1.873", "O 2.319 -1.987 3.645", "O 1.501 -2.561 1.410", "O 0.250 2.882 -0.183", "O -1.532 -0.471 1.014", "O -2.002 2.001 1.099", "H 1.080 1.376 -0.314", "H 1.415 -0.117 -3.092", "H 1.719 -2.355 -0.340", "H -1.717 -0.067 -3.776", "H -3.209 -0.482 -1.896", "H -2.088 -2.331 -3.002", "H -1.188 -0.621 0.082", "H 2.160 -0.015 1.011", "H 0.058 3.278 -1.049", "H -1.208 2.413 0.676", "H -1.742 0.551 1.090", "H 0.773 3.550 0.290", "H -2.034 2.353 2.002", "H -0.781 -0.681 1.669"], "saddle 4": ["O 1.185 -0.474 2.446", "Ge 0.359 0.872 1.496", "O -1.419 0.018 1.294", "Si 1.327 1.596 -0.740", "O 0.338 0.055 -1.082", "O -0.235 -0.102 -2.424", "S -1.875 -0.104 -2.248", "O -2.280 -0.532 -3.569", "O -2.254 1.261 -1.901", "O -2.147 -1.052 -1.171", "O 1.468 -2.377 -0.922", "O -3.200 1.779 0.693", "O 2.217 -2.521 1.437", "H 0.874 -0.571 3.362", "H -0.096 1.849 2.614", "H -1.511 -0.497 0.449", "H 0.738 2.250 -1.945", "H 2.670 1.000 -0.967", "H 1.726 2.865 0.002", "H -2.987 2.681 0.980", "H 1.805 -1.671 1.886", "H 2.201 -2.395 -1.558", "H 1.073 -1.465 -0.988", "H -2.151 0.729 1.213", "H -2.957 1.743 -0.259", "H 1.942 -2.487 0.403", "H 3.187 -2.450 1.497"], "intermediate 3": ["O 0.023 -1.579 2.378", "Ge -0.886 0.265 1.583", "O -1.436 -0.607 0.087", "Si 1.258 1.335 1.537", "O 1.692 -0.845 -2.434", "O 1.942 -1.127 -1.045", "S 1.518 -2.694 -0.683", "O 2.319 -3.553 -1.523", "O 1.883 -2.687 0.730", "O 0.084 -2.782 -0.917", "O -1.131 2.964 -1.329", "O -0.626 0.451 -2.252", "O -1.853 1.978 0.948", "H 0.712 -2.030 1.824", "H -1.874 0.136 2.739", "H -0.972 -1.457 -0.071", "H 1.425 1.958 0.205", "H 2.317 0.338 1.801", "H 1.247 2.377 2.593", "H 0.815 -0.351 -2.392", "H -0.631 -2.262 2.602", "H -0.314 3.477 -1.231", "H -0.869 2.132 -1.797", "H -1.004 0.071 -1.412", "H -1.228 0.173 -2.960", "H -2.824 1.931 0.970", "H -1.588 2.390 0.051"]}, "run_times": ["search by a learned potential (OrbMol-v2) plus a model of solvation, 3 runs (27 atoms): 392 to 839 s each on 32 vCPUs (AMD EPYC).", "convergence of saddles, with the descents to their ends, by B3LYP-D4 in C-PCM water, in PySCF, 22 runs (27 atoms): 474 to 1,729 s each on 16 vCPUs (AMD EPYC, Intel Xeon).", "relaxation of the lowest candidates by B3LYP-D4 in C-PCM water, in PySCF, 8 runs (27 atoms): 253 to 1,239 s each on 16 vCPUs (AMD EPYC, Intel Xeon).", "vibrations by B3LYP-D4 in C-PCM water, in PySCF, 11 runs (27 atoms): 570 to 1,493 s each on 32 vCPUs (AMD EPYC, Intel Xeon).", "def2-TZVPD single points in PySCF, in four functionals in SMD water, and in ωB97M-V also in C-PCM and a vacuum, 21 runs (27 atoms): 754 to 1,075 s each on 8 vCPUs (AMD EPYC, Intel Xeon).", "search by a learned potential (OrbMol-v2) plus a model of solvation, 3 runs (7 to 10 atoms): 141 to 291 s each on 4 vCPUs (AMD EPYC).", "relaxation of the lowest candidates by B3LYP-D4 in C-PCM water, in PySCF, 4 runs (7 to 11 atoms): 51 to 201 s each on 4 vCPUs (AMD EPYC, Intel Xeon).", "vibrations by B3LYP-D4 in C-PCM water, in PySCF, 4 runs (7 to 11 atoms): 86 to 220 s each on 4 vCPUs (AMD EPYC, Intel Xeon).", "search by a learned potential (OrbMol-v2) plus a model of solvation, 4 runs (11 to 17 atoms): 62 to 750 s each on 16 vCPUs (AMD EPYC, Intel Xeon).", "relaxation of the lowest candidates by B3LYP-D4 in C-PCM water, in PySCF, 2 runs (17 atoms): 199 to 1,300 s each on 8 vCPUs (AMD EPYC).", "vibrations by B3LYP-D4 in C-PCM water, in PySCF, 2 runs (17 atoms): 233 to 281 s each on 16 vCPUs (AMD EPYC).", "def2-TZVPD single points in PySCF, in four functionals in SMD water, and in ωB97M-V also in C-PCM and a vacuum, 6 runs (7 to 17 atoms): 81 to 347 s each on 4 vCPUs (AMD EPYC)."]}